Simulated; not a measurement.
{"material": "amorphous As₂₇Ge₁₅Se₄₃Te₁₅", "family": "infrared chalcogenide glasses", "design": {"base": "Se", "second": "Ge", "second_percent": 15, "third": "As", "third_percent": 27, "fourth": "Te", "fourth_percent": 15}, "nominal_atomic_percent": {"As": 27.0, "Ge": 15.0, "Se": 43.0, "Te": 15.0}, "method": "A learned potential (a NEP) cooled 6 melts of about 100 atoms (starting temperature 1200 K) at 0.7 K/ps, under 0.3 GPa, and another, PET-MAD, annealed them. r²SCAN+rVV10 then relaxed each glass's atoms and volume at 0 K. The melts were cooled under a load, which was chosen to bring six trial glasses near their measured densities. So fast a quench leaves more disorder than a real glass has, and the composition may really crystallise or unmix. VASP then calculated the cells in r²SCAN+rVV10 at one k-point, without spin. A cell counts as relaxed if no force is over 0.15 eV/Å. A learned potential proposes how the ions follow a strain or a field, and directions in which it slides are pinned. That can leave one cell's modulus a fifth too high. The moduli are Voigt's averages, an upper bound. Neighbours are counted within 0.4 Å of the sum of their covalent radii but not across four-membered rings, and their means are over the atoms. The mean bond length averages each kind of bond's median. The formation energy is from the elements' crystals and molecules, whose runs had their own cutoff and k-meshes, with no correction. The electrons' responses are plain r²SCAN's. The spectrum is of independent electrons on a finer mesh, with the empty bands raised by HSE06's shift. Tauc's line is fitted where α is 100,000 to 400,000 per cm. The index is at 1550 nm, from that spectrum alone. The index leaves out the defects' absorption, below the Tauc gap or under 0.25 eV in r²SCAN. A nearly gapless cell's index can be a fifth from the others'.", "check_against_measurements": {"summary": "Against measurements on chalcogenide films and glasses, this method's mean error, and its root-mean-square error in a change, were: density 3% low and 4% (32 cases, and 1 with no value); Young's modulus 14% low and 20% (32 cases); index 7% high and 11% (18 cases); dielectric constant κ 4% high and 24% (8 cases, and 2 with no value); Tauc gap 22% low and 29% (27 cases). Over amorphous materials of all sorts, they were 1% high and 2% for 50 bond lengths, and 1% high and 13% for 53 coordination numbers. Between like materials the Tauc gap did no better than predicting no change. There were too few cases to judge dielectric constant κ. No formation energy or thermal conductivity was compared.", "properties": {"density": {"bar": "met", "least_change_taken_as_resolved": "10%"}, "Young's modulus": {"bar": "missed, with an error in a change of 20%, against a bar of 13% and 44% for predicting no change", "least_change_taken_as_resolved": "22%"}, "refractive index": {"bar": "missed, with an error in a change of 11%, against a bar of 3.5% and 22% for predicting no change", "least_change_taken_as_resolved": "13%"}, "mean bond length": {"bar": "missed, with an error in a change of 2.7% among films, against a bar of 2% and 22% for predicting no change", "least_change_taken_as_resolved": "4%"}, "mean coordination number": {"bar": "missed, with an error in a change of 13% (15% among films), against a bar of 10% and 69% for predicting no change", "least_change_taken_as_resolved": "17%"}}, "failed": {"Tauc gap, between like materials": "an error in a change of 29%, against a bar of 9% and 24% for predicting no change"}}, "remarks": ["Tauc's line is fitted to the cells' mean r²SCAN spectrum of independent electrons, raised by that much, where α is 100,000 to 400,000 cm⁻¹."], "density_g_per_cm3": {"mean": 4.573, "standard_error": 0.039, "cells": 6}, "youngs_modulus_gpa": {"mean": 17.47, "standard_error": 0.429, "cells": 6}, "refractive_index": {"mean": 2.97, "standard_error": 0.077, "cells": 4}, "static_dielectric_constant": {"mean": 11.932, "standard_error": 1.266, "cells": 3}, "tauc_gap_ev": {"mean": 1.211, "standard_error": 0.073, "cells": 4}, "mean_coordination": {"mean": 2.567, "standard_error": 0.006, "cells": 6}, "mean_bond_length_angstrom": {"mean": 2.465, "standard_error": 0.003, "cells": 6}, "formation_energy_ev_per_atom": {"mean": -0.064, "standard_error": 0.004, "cells": 6}, "reuss_lower_bound_on_youngs_modulus_gpa": 15.418, "neighbours": {"As": {"As": {"number": 0.815, "median_distance_angstrom": 2.505}, "Ge": {"number": 0.198, "median_distance_angstrom": 2.485}, "Se": {"number": 1.352, "median_distance_angstrom": 2.423}, "Te": {"number": 0.636, "median_distance_angstrom": 2.64}}, "Ge": {"As": {"number": 0.356, "median_distance_angstrom": 2.485}, "Ge": {"number": 0.067, "median_distance_angstrom": 2.462}, "Se": {"number": 3.189, "median_distance_angstrom": 2.384}, "Te": {"number": 0.333, "median_distance_angstrom": 2.618}}, "Se": {"As": {"number": 0.849, "median_distance_angstrom": 2.423}, "Ge": {"number": 1.112, "median_distance_angstrom": 2.384}, "Te": {"number": 0.039, "median_distance_angstrom": 2.565}}, "Te": {"As": {"number": 1.144, "median_distance_angstrom": 2.64}, "Ge": {"number": 0.333, "median_distance_angstrom": 2.618}, "Se": {"number": 0.111, "median_distance_angstrom": 2.565}, "Te": {"number": 0.422, "median_distance_angstrom": 2.765}}}, "spectrum": {"note": "Near and below the gap it includes the defect states that so fast a quench leaves.", "photon_energy_ev": [0.2, 0.7, 1.2, 1.7, 2.2, 2.7, 3.2, 3.7, 4.2], "epsilon_2": [0.0, 0.0, 0.229, 1.708, 4.823, 7.156, 8.263, 8.953, 9.401]}, "notes_on_the_results": {"remarks": ["Cell 1 gave no response to a field. Its Born charges missed their sum rule by over 0.1 e an atom, as a stalled run's can, and it is left out.", "HSE06's highest filled and lowest empty levels at Γ, which may be a defect's, lie 1.56, 1.59, 1.30, 1.07 eV apart in the cells. It puts the six levels on each side of the gap 0.47 eV further apart, on average, than r²SCAN does.", "The cells' own indices are 2.829, 2.864, 3.159, 3.016, and those cells' mean density is 4.578 g/cm³."]}, "run_times": ["melt and quench on a learned NEP in LAMMPS, and an anneal on PET-MAD-S 1.6, 6 runs (98 to 102 atoms): 1,166 to 1,223 s each on 4 vCPUs (AMD EPYC).", "r²SCAN+rVV10 relaxation in VASP, 6 runs (98 to 102 atoms): 534 to 2,353 s each on 16 vCPUs (AMD EPYC, Intel Xeon).", "r²SCAN response to a field in VASP, 4 runs (98 to 102 atoms): 2,506 to 2,925 s each on 16 vCPUs (AMD EPYC).", "r²SCAN+rVV10 elastic constants in VASP, 6 runs (98 to 102 atoms): 646 to 1,328 s each on 16 vCPUs (AMD EPYC, Intel Xeon).", "HSE06 levels in VASP, 4 runs (98 to 102 atoms): 155 to 340 s each on 16 vCPUs (AMD EPYC, Intel Xeon).", "r²SCAN optical spectrum in VASP, 4 runs (98 to 102 atoms): 458 to 662 s each on 16 vCPUs (AMD EPYC).", "r²SCAN+rVV10 force constants in VASP, 3 runs (98 to 102 atoms): 566 to 833 s each on 16 vCPUs (AMD EPYC, Intel Xeon)."]}